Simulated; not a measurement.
{"formula": "PtSn2", "space_group": "P2_1/c", "property": "Mössbauer parameters", "of": {"nucleus": "119Sn"}, "method": {"name": "r²SCAN", "program": "dft", "known_error": "In our tests its isomer shifts missed 27 measured ones by 0.12 mm/s on average, and its splittings were typically a quarter off, and too large for tin(II)."}, "notes": ["The parameters are for atoms at rest. Velocities are for the γ ray of 23.87 keV. The splitting has the sign of eQVzz, for the excited level's tabulated quadrupole moment Q of −132 mb (Stone, IAEA, INDC(NDS)-0833, 2021). A site's number counts its element's sites in the structure's order.", "The isomer shift is against CaSnO₃ or SnO₂, from the density at the nucleus by a straight line that is fitted to the measured shifts of 27 sites. How well it ranks similar crystals hasn't been tested.", "Spin–orbit coupling is left out, which can move the gradients at and beside Pt and Sn. In our tests it moved some heavy elements' by next to nothing, and Bi's in Bi₂Se₃ by over half.", "Where the asymmetry is near 1, the signs and Vzz's axis say little."], "values": {"sites": {"Sn1": {"isomer_shift_mm_per_s": 2.23, "quadrupole_splitting_mm_per_s": 1.48, "Vzz_1e21_V_per_m2": -17.2, "asymmetry": 0.45, "Vzz_axis": "at 37° to its shortest bond (to Pt)"}, "Sn2": {"isomer_shift_mm_per_s": 2.11, "quadrupole_splitting_mm_per_s": -0.83, "Vzz_1e21_V_per_m2": 8.83, "asymmetry": 0.91, "Vzz_axis": "at 82° to its shortest bond (to Pt)"}}, "mean_isomer_shift_mm_per_s": 2.17}, "structure": {"cell": {"a": 6.936, "b": 6.599, "c": 6.9, "beta": 118.05}, "sites": [["Pt", "4e", 0.2287, 0.0042, 0.2089], ["Sn", "4e", 0.1496, 0.634, 0.3152], ["Sn", "4e", 0.361, 0.1331, 0.6277]], "relaxed_in": "r²SCAN", "starting_structure": "a calculated one from the Open Quantum Materials Database"}, "ground_state": {"method": "r²SCAN", "program": "dft", "energy_above_hull_meV_per_atom": 14, "magnetic_order": "none"}, "notes_on_the_results": {"notes": ["By Löwdin's projections, Sn1's valence shell holds 1.56 s and 2.46 p electrons, of which the p orbital along the axis of Vzz holds 0.95 electrons, and the two across it 0.76 each on average; Sn2's valence shell holds 1.53 s and 2.51 p electrons, of which the p orbital along the axis of Vzz holds 0.77 electrons, and the two across it 0.87 each on average. These counts move charge from anions to cations, so they compare only between sites with like neighbours, and to about 0.03 electron. In our tests an imbalance of under 0.2 electron followed the gradient poorly. In a few test crystals an s electron was worth about +3.6 mm/s of shift, and a p electron −0.4.", "The remaining notes are on the crystal's structure and ground state.", "The crystal lies 14 meV per atom above another structure of this formula, a measured one (COD 1539835) in space group Fm-3m."]}, "run_times": {"this_property": ["r²SCAN single point with electric field gradients, 2 runs (12 atoms): 17 s (300 k-points) and 31 s (720 k-points) on 16 vCPUs (Intel Xeon).", "r²SCAN single point (12 atoms, 300 k-points): 11 s on 16 vCPUs (AMD EPYC).", "Together these used 16 vCPU-minutes."]}}